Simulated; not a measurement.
{"formula": "CaGe2O5", "space_group": "C2/c", "property": "point defect", "of": {"defect": "O vacancy", "site": ["O", "4e", 0, 0.0689, 0.25]}, "method": {"name": "DD-RSH-CAM supercell at one k-point, with the atoms held where r²SCAN left them after a search in PBEsol, and corrected for its size", "program": "VASP 6.6.1, with our DFT code for the band gap and the permittivities, and pydefect 0.10.1 for the correction", "known_error": "Seven anion vacancies' levels were 0.2 eV from measured ones on average."}, "notes": ["In our tests on nine oxides of Zn, Cd or main-group metals, DD-RSH-CAM's gap was always wider than the measured one, by 0.7 eV on average. So this gap may be too wide, and levels may lie nearer one edge or both than is given.", "The remaining notes are on the crystal's structure and ground state.", "A measured crystal that otherwise matches it is reported with a distortion to a lower symmetry, which the calculated one lacks.", "The gap in r²SCAN is typically 20 to 30% too narrow, by our tests."], "caution": "Some of these results are doubtful; see the notes after them.", "values": {"host_band_gap_eV": 6.37, "stable_charges": [2, 0, -2], "further_charges_may_be_stable": true, "transition_levels": [{"charges": "+2/0", "above_valence_band_eV": 4.49, "below_conduction_band_eV": 1.88}, {"charges": "0/-2", "above_valence_band_eV": 5.36, "below_conduction_band_eV": 1.0}]}, "structure": {"cell": {"a": 6.558, "b": 8.786, "c": 6.887, "beta": 113.21}, "sites": [["Ca", "4e", 0, 0.3291, 0.25], ["Ge", "4a", 0, 0, 0], ["Ge", "4e", 0, 0.685, 0.25], ["O", "4e", 0, 0.0689, 0.25], ["O", "8f", 0.1055, 0.202, 0.6017], ["O", "8f", 0.1934, 0.44, 0.9267]], "relaxed_in": "r²SCAN", "starting_structure": "a calculated one from the Materials Project"}, "ground_state": {"method": "r²SCAN", "program": "our DFT code", "energy_above_hull_meV_per_atom": 0, "magnetic_order": "none"}, "notes_on_the_results": {"notes": ["Charges from +2 to −2 were calculated, in a supercell of 80 atoms whose images lie 9.8 Å apart. There, at one mean-value k-point, away from Γ, VASP relaxed 15 defect structures with PBEsol, and then, with r²SCAN, the best at each charge that the defect held. A relaxation stops, often at its first step in the second functional, once it is predicted to gain under 4 meV more in the first or 8 meV in the second, and that gain is counted. One that runs out of steps may have up to 50 meV left. The size correction (after Kumagai and Oba) uses a static permittivity of 10.7 to 12.2 by axis. Of three sites it is on the one that is lowest at a charge of +2, by 0.02 and 1.13 eV in PBEsol. Its other charges were started only there, and on another site its levels may differ.", "VASP then ran DD-RSH-CAM on five of the defect's structures and on the perfect cell, with the atoms held. Those are the states that were stable in r²SCAN or might become so, and the hybrid hasn't tested any other charge. The valence-band top is the perfect cell's highest level, moved by r²SCAN's step from its k-point to the true top, and the gap of 6.4 eV is DD-RSH-CAM's by our DFT code. DD-RSH-CAM's share of exact exchange falls from 100% at short range to 28% at long range, which is the inverse of the crystal's electronic permittivity, and is half way between at 0.3 Å.", "As the Fermi level rises through the gap, the defect's charge seems to go from +2 to 0, then −2. (+2/0) lies 4.49 eV above the valence-band top and 1.88 eV below the conduction-band bottom. It takes more than one electron at once (negative U), and there the charge +1 lies 0.12 eV higher. (0/−2) lies 5.36 eV above the valence-band top and 1.00 eV below the conduction-band bottom. It takes more than one electron at once, but there the charge −1 lies 0.07 eV higher, so near that a negative U isn't shown.", "Counting from the valence-band top, the study from r²SCAN's energies, in HSE06's gap of 4.6 eV, has (+2/0) at 2.90 eV; (0/−2) at 4.13 eV. That puts (+2/0) 1.73 eV and (0/−2) 0.49 eV below HSE06's conduction-band bottom.", "At a charge of +2, its 2 nearest Ge (at first 1.82 Å away) move about 0.3 Å outwards. At a charge of 0, its 2 nearest Ge (at first 1.82 Å away) move about 0.15 Å inwards. At a charge of −2, its 2 nearest Ge (at first 1.82 Å away) move about 0.1 Å inwards.", "At a charge of −1, DD-RSH-CAM leaves a force of 0.9 eV/Å, net of any in the perfect cell, on an atom of a localised state that misses being stable by 0.07 eV, so that state might gain up to some tenths of an eV by relaxing.", "The study in r²SCAN has these doubts, which the hybrid hasn't tested. A separate search, for the crystal's neutral vacancies, which our DFT code relaxed from a learned potential's guesses, found this defect lower, with a formation energy at the valence-band top of 1.12 eV at a charge of 0, though perhaps on another site. So a stable charge or a level may be missing or wrong here.", "Another form of this crystal is 2 meV per atom lower, so this one may be unstable to a distortion that this supercell can't hold."]}, "run_times": {"this_property": ["Our DFT code, r²SCAN DFPT permittivity and Born charges with their ground state (16 atoms, 48 k-points, further k-points of its own for the field's response): 16 s on 16 vCPUs (AMD EPYC).", "Our DFT code, RPA@r²SCAN dielectric matrix at one q-point with its ground state (16 atoms, 3 k-points, 761 empty bands, 150 eV screening cutoff): 12 s on 16 vCPUs (Intel Xeon).", "Our DFT code, DD-RSH-CAM single point (16 atoms, 30 k-points): 35 s on 16 vCPUs (Intel Xeon).", "Our DFT code, DD-RSH-CAM's screened stand-in single point with band energies (16 atoms, 30 k-points, bands at 1 k-point): 47 s on 16 vCPUs (Intel Xeon).", "Our DFT code, r²SCAN single point (16 atoms, 48 k-points): 11 s on 4 vCPUs (Intel Xeon).", "Our DFT code, HSE06 single point with band energies (16 atoms, 30 k-points, bands at 1 k-point): 35 s on 16 vCPUs (Intel Xeon).", "Our DFT code, r²SCAN single point with band energies (16 atoms, 135 k-points, bands at 4 k-points): 22 s on 4 vCPUs (Intel Xeon).", "Our DFT code, r²SCAN DFPT Γ-point phonons, permittivity and Born charges with their ground state (16 atoms, 48 k-points, further k-points of its own for the field's response): 35 s on 16 vCPUs (AMD EPYC).", "pydefect, finite-size charge corrections, 20 runs: 2 to 5 s each on 4 vCPUs (AMD EPYC), summing to 65 s.", "Its runs, timed or not, include those on the perfect crystal, and the semilocal search for the defect's structures."]}}